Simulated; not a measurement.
{"formula": "Ni2Cu", "space_group": "I4/mmm", "property": "plasma frequency and Fermi velocity", "method": {"name": "r²SCAN", "program": "The DFT code and BoltzTraP2 26.3.1", "known_error": "In our tests on 28 metals, its plasma frequencies missed the measured ones by 13% in the median and were mostly too high, most of all in the magnets Fe and FeSn, at 1.7 and 2.6 times the measured."}, "notes": ["BoltzTraP2 interpolated the bands from 693 irreducible k-points. The sums over the Fermi surface are at 300 K, without spin–orbit coupling. The plasma frequency is Drude's, unscreened. All electrons are taken to have one mean free path λ, which isn't calculated. Correlations that make electrons heavier are left out.", "These are the figures of the magnetic order that is given, and can change much with that order.", "The remaining notes are on the crystal's structure and ground state.", "r²SCAN can give a metal moments that are too large, or that the real one lacks, and can choose the wrong order."], "caution": "The crystal's structure or ground state is in some doubt; see the notes after the results.", "structure": {"cell": {"a": 2.479, "c": 10.564}, "sites": [["Ni", "4e", 0, 0, 0.3289], ["Cu", "2a", 0, 0, 0]], "relaxed_in": "r²SCAN", "starting_structure": "a calculated one from the Alexandria database"}, "values": {"plasma_frequency_eV": 4.81, "rms_fermi_velocity_1e5_m_per_s": 4.0, "resistivity_times_mean_free_path_1e-16_ohm_m2": 9.33, "lowest_plasma_frequency_eV": 4.11, "highest_plasma_frequency_eV": 5.12, "resistivity_times_mean_free_path_along_best_axis_1e-16_ohm_m2": 8.06, "resistivity_times_mean_free_path_along_worst_axis_1e-16_ohm_m2": 13.6}, "ground_state": {"method": "r²SCAN", "program": "dft", "energy_above_hull_meV_per_atom": 43, "magnetic_order": "antiferromagnetic"}, "notes_on_the_results": {"notes": ["The plasma frequency is 5.12 eV in the ab plane and 4.11 along c, with a root mean square of 4.81. On their own k-mesh, these sums have 0.60 states per eV and atom at the Fermi level.", "The resistivity times λ is 8.06 × 10⁻¹⁶ Ω m² in the ab plane and 13.6 along c, with a harmonic mean of 9.33.", "The remaining notes are on the crystal's structure and ground state.", "Another structure of this formula, one from Alexandria in space group P-3m1, lies 6 meV per atom below the crystal."]}, "run_times": {"this_property": ["r²SCAN single point with band energies, 6 runs (6 atoms, 3,200 k-points, spin-polarised): from 18 s (bands at 112 k-points) to 27 s (bands at 320 k-points) on 16 vCPUs (Intel Xeon), summing to 2.2 min.", "BoltzTraP2, band interpolation and Boltzmann transport, 3 runs (6 atoms, 22 bands): from 17 s (304 irreducible k-points) to 19 s (112 irreducible k-points) on 4 vCPUs, summing to 54 s.", "Together these used 39 vCPU-minutes."]}}